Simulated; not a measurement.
{"formula": "CsCeTeCl2", "space_group": "Cmcm", "property": "relaxed structure and formation energy", "method": {"name": "r²SCAN+rVV10", "program": "dft"}, "notes": ["A learned potential took the relaxation's first steps, and DFT finished it. No distortion of lower symmetry was looked for, except any that an order of spins or orbitals brings, so the crystal may be unstable against one.", "The values with spin–orbit coupling rest on a further run, with no atom moved and the spins started along c. All the others leave it out.", "The hull is built from a list of measured and predicted phases of these elements, in the same method. Most of those were relaxed by a learned potential and then loosely by DFT, which in a few left the potential's cell as it was.", "The formation energy is relative to bcc Cs, fcc Ce, trigonal Te and Cl₂ molecules.", "Our list of phases has no other structure of this formula, so none was compared.", "r²SCAN leaves the 4f electron of trivalent Ce at the Fermi level, which can make an insulator a metal. A partly filled 4f shell has several states in r²SCAN, and a calculation can end in one that is up to 0.1 eV per atom above the lowest.", "Its gap is called direct or indirect in the zone of the magnetic cell, which is twice as large as the crystal's primitive cell and folds its bands.", "Beside the open 4f shell of trivalent Ce, Eu or Yb, the gap in r²SCAN+rVV10 usually opens at the 4f levels, and was 4 to 8 times too narrow in our tests on five oxides.", "r²SCAN+rVV10 can choose the wrong magnetic order, or give one to a crystal that really has none.", "The moment on Ce is the spin alone, without the orbital moment, which opposes the spin and is usually larger."], "values": {"formation_energy_eV_per_atom": -2.211, "energy_above_hull_meV_per_atom": 67, "cohesive_energy_eV_per_atom": 4.26, "band_gap_eV": 0.52, "gap_is_direct": true, "least_direct_gap_eV": 0.52, "density_g_per_cm3": 4.11, "volume_Å3_per_atom": 38.07, "magnetic_order": "antiferromagnetic", "kind_of_order_is_decided_in_this_method": true, "net_moment_μB_per_formula_unit": 0.0, "formation_energy_with_spin_orbit_eV_per_atom": -2.208, "band_gap_with_spin_orbit_eV": 0.47, "dimensions_of_bonding": 3, "is_polar": false, "nearest_neighbours_Å": {"Ce–Cl": 2.72, "Ce–Te": 3.23, "Cs–Cl": 3.39}, "neighbours": {"Cs": "6 Cl (2 at 3.39 and 4 at 3.41 Å) and 1 Te at 4.06 Å", "Ce": "2 Cl at 2.72 Å (180° apart) and 4 Te at 3.23 Å [CeCl₂Te₄ octahedron]", "Te": "4 Ce at 3.23 Å and 1 Cs at 4.06 Å", "Cl": "1 Ce at 2.72 Å and 3 Cs (1 at 3.39 and 2 at 3.41 Å)"}, "lowest_mixture_of_other_formulas": [{"formula": "Cs2CeCl5", "space_group": "Pnma", "share_of_atoms": 0.64, "formation_energy_eV_per_atom": -2.596, "structure_is_by_analogy": true}, {"formula": "Ce2Te3", "space_group": "Pnma", "share_of_atoms": 0.2, "formation_energy_eV_per_atom": -1.74, "structure_is_from": "the Materials Project"}, {"formula": "CsCeTe2", "space_group": "R-3m", "share_of_atoms": 0.16, "formation_energy_eV_per_atom": -1.679, "structure_is_by_analogy": true}], "energy_above_that_mixture_meV_per_atom": 67}, "structure": {"cell": {"a": 4.568, "b": 18.215, "c": 9.151}, "sites": [["Cs", "4c", 0, 0.2815, 0.25], ["Ce", "4a", 0, 0, 0], ["Te", "4c", 0, 0.5041, 0.25], ["Cl", "8f", 0, 0.149, 0.5109]], "relaxed_in": "r²SCAN+rVV10", "before_relaxation": {"source": "a calculated one from the Alexandria database", "space_group": "Cmcm", "cell": {"a": 4.602, "b": 18.764, "c": 9.046}, "sites": [["Cs", "4c", 0, 0.2855, 0.25], ["Ce", "4a", 0, 0, 0], ["Te", "4c", 0, 0.5007, 0.25], ["Cl", "8f", 0, 0.1452, 0.5031]]}}, "notes_on_the_results": {"notes": ["Through its 4 Te and 2 Cl, Ce shares edges with 4 Ce, and corners with 4 Ce (Ce–Te–Ce 177°). That count leaves out Cs."], "on_the_method": {"known_error": "On compounds with a large volume per atom in our tests, it missed measured formation enthalpies by 0.06 eV per atom and volumes by 1.7% on average. Its competing phases and elements may have used any of our builds. Put on one zero, their energies agreed within 0.13 meV per atom in nine of ten, but about one magnetic run in fifty ended in another state."}}, "run_times": {"relaxation_and_ground_state": ["The learned potential PET-MAD, first guess at the structure, which DFT may not use (10 atoms): 12 s on 4 vCPUs (AMD EPYC).", "r²SCAN+rVV10 single point, 4 runs (10 atoms, spin-polarised): from 78 s (40 k-points, light settings) to 4.1 min (24 k-points) on 4 vCPUs (Intel Xeon), summing to 9.0 min.", "r²SCAN+rVV10 single point, 8 runs (spin-polarised): from 31 s (20 atoms, 20 k-points, light settings) to 1.9 min (10 atoms, 128 k-points) on 16 vCPUs (Intel Xeon), summing to 8.2 min.", "r²SCAN+rVV10 relaxation, 4 runs (spin-polarised): from 1.9 min (10 atoms, 108 k-points, 2 steps) to 7.3 min (20 atoms, 72 k-points, 2 steps) on 16 vCPUs (Intel Xeon), summing to 17 min.", "r²SCAN+rVV10 single point (10 atoms, 40 k-points, light settings): 13 s on 4 vCPUs (Intel Xeon).", "r²SCAN+rVV10 single point with band energies, 3 runs (20 atoms, spin-polarised): from 2.6 min (3×3×3 k-mesh, bands at 13 k-points) to 7.5 min (72 k-points, bands at 89 k-points) on 16 vCPUs (Intel Xeon), summing to 17 min.", "r²SCAN+rVV10+SOC single point with band energies (20 atoms, 3×3×3 k-mesh, bands at 13 k-points): 23 min on 16 vCPUs (Intel Xeon).", "Together these used 18 vCPU-hours."]}}